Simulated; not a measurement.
{"material": "amorphous SiO₂/largely crystalline HfO₂ with an oxide layer of 75% V and 25% Be", "family": "dipole layers between amorphous silica and largely crystalline hafnia", "design": {"dopant": "Be", "codopant": "V", "share": 75}, "added_cations_1e14_per_cm2": {"Be": 1.81, "V": 5.44}, "method": "Learned potentials made this structure. NEP89 quenched the two films, and PET-MAD relaxed them, and then, with every mass set to 25 u, melted the middle of the stack at 5000 K, held it at 3200 K for 4.5 ps, cooled it to 1400 K in 9 ps and then to 100 K, and relaxed it. r²SCAN at 500 eV (PAW, Γ point, dipole correction) then relaxed it for up to 12 steps, towards 0.12 eV/Å. Atoms tagged 0 stayed where the potentials put them, and those tagged 2 moved as one body. The undoped stacks' and crystalline oxides' values were calculated beforehand in the DFT code, with the same PAW files. A threshold shift is the vacuum step of a blank, which is the same stack with a layer of HfO₂, less this stack's.", "check_against_measurements": "This method missed its check: for six elements, differences between mean shifts were 0.32 V off, where 0.25 was allowed and predicting no change gives 0.44. That supports a large change's direction, and not its size. The other quantities are unchecked. No measured shift was compared for Be. No measured shift was compared for V.", "limits": "There is no silicon channel, gate metal or fixed charge, and the layer was put at the interface by hand. The potentials have no explicit long-range electrostatics. PET-MAD's energies favour large dipoles more than r²SCAN's do, so it probably exaggerates differences between layers. The slab's free faces can set its gap. The melt's height is fixed by an assumed volume for each oxide, which the added thickness mostly repeats.", "note": "This is one small glass. Its step scatters from glass to glass by 0.6 to 1.2 V, depending on the layer, so only the mean of many is a prediction. A state's shares are as the DFT code divides it among the atoms, and another division would give other shares.", "zero_of_the_shifts": "The blank only adds HfO₂ to HfO₂, which should shift nothing, yet its vacuum step lies 0.26 ± 0.05 V from that of the stack with no layer, for an unknown cause. So the zero of these shifts is unsure by about that much, and those from the blank were mostly more negative than the measured ones.", "threshold_shift_of_all_cells_V": {"mean": 0.0, "standard_error": 0.072, "cells": 127, "mean_from_the_stack_with_no_layer": 0.265}, "r2SCAN": {"vacuum_step_hafnia_less_silica_eV": -2.035, "slab_gap_eV": 2.312, "highest_filled_state_shares": {"O": 0.95, "Si": 0.01, "Hf": 0.03, "V": 0.0, "Be": 0.0}, "lowest_empty_state_shares": {"O": 0.26, "Si": 0.01, "Hf": 0.02, "V": 0.72, "Be": 0.0}, "threshold_shift_V": 0.36, "largest_force_left_eV_per_angstrom": 0.101, "dopants": {"Be": {"effective_coordination_number": 3.3, "oxygen_bond_angstrom": 1.613, "share_of_its_oxygens_on_Si": 0.67, "share_of_its_oxygens_on_Hf": 0.33}, "V": {"effective_coordination_number": 3.94, "oxygen_bond_angstrom": 1.72, "share_of_its_oxygens_on_Si": 0.27, "share_of_its_oxygens_on_Hf": 0.45}}, "Si_O_Si_bridges": 41, "oxygens_on_one_Si": 14, "O_O_bonds": 0}, "structure_from_the_learned_potentials": {"cell_angstrom": [10.5, 10.5, 30.0], "elements": "O O O Si O O O Si Si Si O O O O Si O O O O O O O O O O Si Si O O O Si Si O Si O O Si O O O Si Si Si O Si O O Si O O O O O O O O Si O Si O O Si Si O Si O Si Si O Si O O O Hf O O Hf O O Hf O O O Hf O O Hf Hf Hf O O Hf Hf O O O Hf Hf O O O O O O O Hf O Hf Hf Hf O O O O O O O Hf O O Hf O O Hf O Hf O O O Hf Hf O Hf O O O O O O O O Hf Hf O O O O V O O V O O O O V O O Be V O O O V Be O O O V", "tags": "1001110110101101100000101001101011100010000010100111001000101100001101112212211111121222211122112122221221111212122211112211211111112121122221211111111111111111111111111", "positions_angstrom": [[0.874, 9.293, 16.754], [8.244, 7.063, 5.392], [1.873, 1.411, 7.211], [1.994, 6.728, 11.952], [9.345, 5.125, 14.468], [2.214, 6.152, 10.422], [1.326, 9.439, 7.48], [7.245, 6.44, 11.194], [0.12, 3.075, 9.596], [7.905, 9.722, 8.688], [9.034, 10.325, 11.638], [9.821, 8.393, 6.67], [7.826, 7.921, 11.516], [9.646, 0.637, 17.962], [4.308, 3.884, 6.601], [9.783, 1.676, 13.304], [1.16, 4.113, 14.813], [9.495, 9.501, 9.017], [7.973, 9.884, 5.477], [5.726, 4.216, 5.877], [7.394, 2.097, 5.744], [3.8, 10.243, 7.706], [9.036, 2.472, 15.701], [7.485, 3.846, 7.794], [7.563, 5.877, 9.707], [7.238, 3.66, 6.181], [0.405, 1.994, 6.961], [1.744, 3.392, 9.527], [7.762, 5.477, 12.42], [1.698, 5.361, 7.947], [4.884, 6.022, 12.664], [2.68, 9.256, 8.328], [4.001, 3.683, 10.876], [2.105, 9.673, 11.407], [10.206, 2.238, 10.896], [7.784, 0.582, 7.807], [1.443, 4.853, 6.417], [3.001, 4.612, 5.906], [3.455, 6.74, 12.635], [8.394, 4.509, 5.402], [8.338, 4.94, 8.652], [3.43, 1.327, 7.601], [1.965, 6.646, 8.886], [0.536, 7.417, 8.944], [7.595, 9.544, 11.542], [4.382, 4.26, 8.204], [9.577, 4.314, 9.543], [0.031, 8.687, 8.073], [7.431, 8.528, 7.649], [2.417, 9.719, 9.844], [6.251, 0.38, 18.754], [1.579, 7.79, 18.924], [0.649, 3.451, 6.324], [0.347, 5.81, 5.614], [7.043, 9.845, 10.025], [4.195, 2.248, 6.514], [9.213, 5.822, 5.929], [9.158, 5.789, 7.556], [4.334, 3.09, 12.37], [9.852, 1.128, 6.08], [1.093, 0.323, 11.849], [8.875, 1.313, 14.575], [8.248, 0.815, 6.253], [3.086, 7.684, 8.268], [8.273, 8.459, 6.234], [10.147, 2.132, 8.356], [5.82, 9.511, 17.918], [3.427, 3.428, 9.413], [3.798, 1.894, 9.073], [10.127, 0.984, 11.879], [3.52, 9.859, 12.218], [5.62, 6.393, 11.27], [9.202, 1.014, 22.332], [5.278, 9.851, 23.033], [5.294, 6.586, 17.051], [4.004, 2.708, 24.23], [5.477, 6.171, 22.72], [4.226, 9.322, 17.649], [9.492, 7.905, 21.867], [2.311, 4.115, 20.593], [3.45, 2.581, 19.846], [5.24, 4.468, 18.54], [5.419, 1.956, 12.473], [2.897, 7.734, 23.977], [7.698, 6.83, 15.373], [1.11, 4.384, 22.537], [5.371, 2.638, 22.69], [7.831, 0.971, 23.868], [0.44, 6.38, 22.52], [6.971, 2.601, 17.208], [6.717, 9.344, 21.236], [2.876, 0.218, 16.895], [2.657, 4.387, 23.84], [3.458, 9.688, 24.425], [8.993, 3.797, 22.046], [7.258, 6.747, 21.685], [0.039, 2.582, 22.797], [2.492, 0.83, 20.428], [6.077, 8.119, 23.522], [6.926, 5.959, 24.217], [3.864, 4.291, 22.194], [6.392, 4.357, 22.313], [9.484, 7.791, 18.734], [8.791, 9.492, 23.83], [1.203, 8.329, 23.067], [7.348, 0.699, 20.457], [1.129, 2.46, 20.938], [0.373, 6.144, 18.46], [5.338, 2.433, 18.601], [8.052, 7.593, 23.392], [8.952, 9.873, 20.195], [9.2, 2.641, 24.35], [4.059, 0.399, 14.871], [1.526, 2.717, 24.402], [1.628, 6.142, 24.281], [1.181, 0.725, 22.862], [4.115, 1.554, 17.424], [7.927, 7.991, 20.165], [5.904, 2.303, 20.535], [3.631, 9.69, 20.467], [10.289, 9.821, 22.268], [3.931, 7.761, 22.318], [0.95, 9.868, 20.632], [5.898, 7.739, 15.578], [6.215, 0.028, 24.608], [8.96, 2.425, 17.732], [2.94, 2.62, 13.125], [1.872, 4.941, 18.912], [10.096, 5.69, 20.495], [3.054, 7.815, 20.277], [8.587, 4.462, 20.143], [2.105, 6.299, 21.279], [7.964, 4.285, 23.715], [0.564, 6.066, 16.408], [6.494, 0.91, 22.303], [8.359, 2.429, 19.715], [1.753, 9.672, 14.3], [6.725, 2.724, 24.198], [9.356, 6.017, 23.728], [3.881, 0.912, 22.354], [4.082, 5.999, 24.239], [0.082, 9.568, 18.778], [2.757, 1.107, 24.001], [6.462, 8.265, 18.772], [3.668, 3.541, 15.6], [4.796, 4.481, 13.068], [1.03, 6.012, 13.032], [0.409, 5.635, 14.727], [10.364, 7.77, 14.671], [9.352, 10.307, 15.007], [2.459, 2.882, 14.824], [6.962, 4.197, 14.939], [1.459, 8.244, 11.789], [5.874, 6.585, 13.842], [4.154, 8.318, 14.692], [3.467, 9.674, 13.965], [4.638, 6.604, 19.922], [7.337, 5.877, 19.287], [7.216, 2.734, 15.593], [0.26, 9.261, 15.158], [9.562, 4.304, 18.35], [6.657, 10.062, 12.716], [1.846, 0.426, 18.577], [5.684, 6.066, 18.644], [6.333, 1.002, 13.189], [6.493, 9.41, 16.438], [1.812, 1.553, 15.74], [7.251, 1.518, 14.423], [7.578, 5.548, 14.222]]}, "structure_after_r2SCAN": {"cell_angstrom": [10.5, 10.5, 30.0], "elements": "O O O Si O O O Si Si Si O O O O Si O O O O O O O O O O Si Si O O O Si Si O Si O O Si O O O Si Si Si O Si O O Si O O O O O O O O Si O Si O O Si Si O Si O Si Si O Si O O O Hf O O Hf O O Hf O O O Hf O O Hf Hf Hf O O Hf Hf O O O Hf Hf O O O O O O O Hf O Hf Hf Hf O O O O O O O Hf O O Hf O O Hf O Hf O O O Hf Hf O Hf O O O O O O O O Hf Hf O O O O V O O V O O O O V O O Be V O O O V Be O O O V", "tags": "1001110110101101100000101001101011100010000010100111001000101100001101112212211111121222211122112122221221111212122211112211211111112121122221211111111111111111111111111", "positions_angstrom": [[0.723, 9.176, 16.766], [8.244, 7.063, 5.392], [1.873, 1.411, 7.211], [2.167, 6.673, 11.968], [9.603, 5.068, 14.452], [2.3, 6.175, 10.409], [1.326, 9.439, 7.48], [7.396, 6.502, 11.194], [0.163, 3.094, 9.569], [7.905, 9.722, 8.688], [9.051, 10.449, 11.606], [9.821, 8.393, 6.67], [8.023, 7.964, 11.5], [9.823, 0.782, 17.956], [4.308, 3.884, 6.601], [9.871, 1.801, 13.266], [1.674, 4.489, 14.911], [9.495, 9.501, 9.017], [7.973, 9.884, 5.477], [5.726, 4.216, 5.877], [7.394, 2.097, 5.744], [3.8, 10.243, 7.706], [9.188, 2.485, 15.702], [7.485, 3.846, 7.794], [7.605, 5.911, 9.705], [7.238, 3.66, 6.181], [0.405, 1.994, 6.961], [1.783, 3.436, 9.498], [7.978, 5.522, 12.387], [1.698, 5.361, 7.947], [5.096, 5.957, 12.708], [2.68, 9.256, 8.328], [4.085, 3.68, 10.847], [2.226, 9.719, 11.442], [10.401, 2.224, 10.876], [7.784, 0.582, 7.807], [1.443, 4.853, 6.417], [3.001, 4.612, 5.906], [3.576, 6.453, 12.731], [8.394, 4.509, 5.402], [8.338, 4.94, 8.652], [3.43, 1.327, 7.601], [1.965, 6.646, 8.886], [0.536, 7.417, 8.944], [7.68, 9.568, 11.542], [4.382, 4.26, 8.204], [9.577, 4.298, 9.544], [0.031, 8.687, 8.073], [7.431, 8.528, 7.649], [2.395, 9.742, 9.853], [6.386, 0.495, 18.737], [1.66, 7.919, 18.944], [0.649, 3.451, 6.324], [0.347, 5.81, 5.614], [7.06, 9.832, 10.044], [4.195, 2.248, 6.514], [9.213, 5.822, 5.929], [9.158, 5.789, 7.556], [4.567, 3.061, 12.287], [9.852, 1.128, 6.08], [1.105, 0.219, 12.003], [9.031, 1.356, 14.552], [8.248, 0.815, 6.253], [3.086, 7.684, 8.268], [8.273, 8.459, 6.234], [10.147, 2.132, 8.356], [5.997, 9.628, 17.869], [3.457, 3.433, 9.405], [3.798, 1.894, 9.073], [10.21, 1.023, 11.89], [3.614, 10.116, 12.211], [5.781, 6.528, 11.361], [9.306, 1.138, 22.32], [5.382, 9.975, 23.021], [5.639, 6.774, 16.914], [4.108, 2.832, 24.219], [5.581, 6.296, 22.708], [4.422, 9.471, 17.5], [9.593, 8.038, 21.855], [2.413, 4.237, 20.574], [3.565, 2.725, 19.798], [5.395, 4.617, 18.391], [5.604, 1.876, 12.35], [3.002, 7.858, 23.965], [8.053, 6.969, 15.18], [1.214, 4.508, 22.526], [5.475, 2.762, 22.678], [7.936, 1.096, 23.857], [0.544, 6.504, 22.508], [7.12, 2.68, 17.191], [6.838, 9.466, 21.252], [3.06, 0.344, 16.804], [2.762, 4.511, 23.828], [3.562, 9.813, 24.414], [9.09, 3.907, 22.038], [7.355, 6.855, 21.679], [0.143, 2.706, 22.785], [2.614, 0.95, 20.322], [6.181, 8.244, 23.51], [7.03, 6.083, 24.206], [3.968, 4.415, 22.183], [6.496, 4.481, 22.301], [9.563, 7.889, 18.759], [8.896, 9.616, 23.819], [1.307, 8.453, 23.056], [7.455, 0.822, 20.446], [1.255, 2.572, 20.917], [0.448, 6.272, 18.438], [5.477, 2.578, 18.565], [8.157, 7.717, 23.38], [9.038, 9.992, 20.162], [9.304, 2.765, 24.338], [4.515, 0.582, 14.771], [1.631, 2.841, 24.391], [1.732, 6.267, 24.269], [1.286, 0.849, 22.85], [4.26, 1.658, 17.424], [8.015, 8.101, 20.166], [6.033, 2.452, 20.504], [3.744, 9.815, 20.407], [10.393, 9.946, 22.257], [4.035, 7.885, 22.307], [1.046, 10.05, 20.614], [6.297, 7.901, 15.434], [6.319, 0.152, 24.596], [9.099, 2.551, 17.732], [3.19, 2.73, 13.138], [1.941, 5.057, 18.901], [10.179, 5.799, 20.51], [3.149, 7.935, 20.266], [8.674, 4.58, 20.141], [2.219, 6.413, 21.281], [8.068, 4.409, 23.704], [0.563, 6.241, 16.407], [6.599, 1.034, 22.292], [8.492, 2.541, 19.705], [2.234, 9.812, 14.787], [6.829, 2.848, 24.187], [9.46, 6.141, 23.716], [3.985, 1.036, 22.343], [4.187, 6.124, 24.227], [0.158, 9.673, 18.79], [2.861, 1.232, 23.989], [6.555, 8.389, 18.786], [4.154, 3.621, 15.547], [5.23, 4.387, 12.928], [1.061, 5.993, 12.918], [0.585, 5.794, 14.705], [10.771, 7.826, 14.482], [9.613, 10.354, 14.879], [2.826, 3.127, 14.834], [7.23, 4.237, 14.944], [1.825, 8.248, 11.936], [6.064, 6.48, 13.917], [4.614, 8.483, 14.423], [3.812, 9.874, 13.942], [4.669, 6.741, 19.732], [7.42, 6.005, 19.284], [7.393, 2.771, 15.59], [0.511, 9.306, 15.133], [9.642, 4.451, 18.347], [6.771, 10.003, 12.784], [1.989, 0.446, 18.47], [5.821, 6.221, 18.536], [6.472, 0.984, 13.207], [6.793, 9.521, 16.454], [2.124, 1.822, 15.713], [7.4, 1.524, 14.424], [7.836, 5.563, 14.171]]}, "run_times": ["melt and quench of 2 cells with the learned potential PET-MAD, 64 runs (169 atoms): 3,076 to 5,686 s each on 4 vCPUs (AMD EPYC, Intel Xeon).", "r²SCAN relaxation, 127 runs (169 atoms): 107 to 1,197 s each on 16 vCPUs (AMD EPYC, Intel Xeon).", "HSE06 single point, 4 runs (169 atoms): 589 to 665 s each on 16 vCPUs (AMD EPYC)."]}